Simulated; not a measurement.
{"formula": "Pr2Ni2Cd", "space_group": "P4/mbm", "property": "surface energy and work function", "of": {"face": "(1 0 0)", "termination": "half a plane of Cd, with Ni at 0.86 Å beneath it as cut"}, "method": {"name": "r²SCAN on a slab", "program": "our DFT code", "known_error": "In our r²SCAN tests, work functions were 0.2 eV too low on average and up to 0.7 (37 faces of 16 crystals), and five elements' mean surface energies within 21% of measurement; compounds' are untested."}, "notes": ["The slab has no spin, so any moment that Ni would take up at the face is left out.", "The surface stress is rough: in our test on one face of a metal, it went from 0.8 to 1.9 N/m with the mesh and the thickness.", "The cut leaves half of one plane on each side, and a face that ends in a whole plane can have very different values.", "The slab is bare and stoichiometric. A learned potential (PET-OMat) chose its cut and starting positions, from which r²SCAN relaxed it. A reconstruction may have been missed, and no other thickness was tried.", "The remaining notes are on the crystal's structure and ground state.", "A real form can lie above another if it is made at high pressure or temperature. DFT can also misrank two forms, as r²SCAN puts rutile above anatase, and hcp Co above bcc.", "Pr is calculated as trivalent, with its 4f electrons held in the core, so their moment and levels are left out. Its PAW file is pslibrary's, regenerated with an added f projector that was set by agreement with VASP."], "structure": {"cell": {"a": 7.536, "c": 3.847}, "sites": [["Pr", "4g", 0.1791, 0.6791, 0], ["Ni", "4h", 0.3863, 0.8863, 0.5], ["Cd", "2b", 0, 0, 0.5]], "relaxed_in": "r²SCAN", "starting_structure": "a measured one from the Crystallography Open Database", "slab": {"atoms": 40, "thickness_A": 15.1, "surface_cell": {"a": 3.85, "b": 15.07, "gamma": 90.0}}}, "values": {"surface_energy_J_per_m2": 1.21, "work_function_eV": 3.45, "tensile_surface_stress_averaged_over_directions_N_per_m": 0.7, "outer_atoms_move_out_from_slab_middle_A": {"Cd": -0.18}}, "ground_state": {"method": "r²SCAN", "program": "our DFT code", "energy_above_hull_meV_per_atom": 22, "magnetic_order_without_4f_moments": "none"}, "notes_on_the_results": {"notes": ["The cut breaks 13.8 Pr–Cd (3.37 Å), 13.8 Pr–Ni (2.97 Å), 10.3 Pr–Pr (3.82 to 3.92 Å), 6.9 Ni–Cd (3.03 Å) and 3.4 Ni–Ni (2.42 Å) bonds per nm², for the two new faces together.", "Another cut of this face gives 1.2 J/m².", "The remaining notes are on the crystal's structure and ground state.", "The crystal lies 22 meV per atom above another structure of this formula, one built by analogy with a form of La₂Ni₂Cd, in space group Cmmm."]}, "run_times": {"this_property": ["The learned potential PET-OMat, first guess at the structure, which DFT may not use (10 atoms): 10 s on 4 vCPUs (AMD EPYC).", "The learned potential PET-OMat, screening and relaxations of candidate slabs, 3 runs (at most 112 atoms): from 43 s (1 face) to 2.9 min (11 faces) on 16 vCPUs (AMD EPYC), summing to 4.5 min.", "Our DFT code, r²SCAN relaxation in a fixed cell, 5 runs (cell with vacuum): from 67 s (20 atoms, 50 k-points, 4 steps) to 2.2 min (30 atoms, 40 k-points, 5 steps) on 16 vCPUs, summing to 8.2 min.", "Our DFT code, r²SCAN single point, 9 runs: from 17 s (10 atoms, 1,080 k-points) to 2.3 min (30 atoms, 90 k-points, cell with vacuum) on 16 vCPUs, summing to 12 min.", "Together these used 6.6 vCPU-hours.", "These runs were for 5 cuts of its faces together."]}}